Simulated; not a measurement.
{"formula": "Y4Ga2O9", "space_group": "P2_1/c", "property": "point defect", "of": {"defect": "N on O's site", "site": ["O", "4e", 0.3213, 0.7315, 0.387]}, "method": {"name": "r²SCAN supercell at one k-point, searched from several starting structures in PBEsol, relaxed in VASP, given its energies by single points in our DFT code, corrected for its size, and set against HSE06's band edges", "program": "VASP 6.6.1 for the supercells' structures, with our DFT code for their energies, our DFT code for the band edges and the permittivity, and pydefect 0.10.1 for the correction", "known_error": "Twenty-four acceptors' levels were 0.26 eV from measured ones on average, and mostly too deep; formation energies were 0.5 eV off for Schottky and Frenkel pairs, nearly all in halides, and a like calculation of neutral oxygen vacancies was 0.8 eV off. All those tests but the oxygen vacancies' had VASP's energies for the supercells, and not our DFT code's. The cells weren't relaxed again in our DFT code, which would usually change the energies only slightly. A capture's relaxation and emission peak are more sensitive to that."}, "notes": ["No charge more positive than +3 was calculated, though it may reach one, so a level may be missing, and the formation energy too high. Only the nearest neighbours are listed, so longer bonds may be left out. HSE06 often makes so wide a gap too narrow, by a few tenths of an eV or, in the widest, by over 2 eV, so levels may lie further from one edge or both than is given, and one just inside the true gap may be missed. The edges' error also passes into the formation energies of charged states, and of those with a shallow or localised carrier.", "The remaining notes are on the crystal's structure and ground state.", "The gap in r²SCAN is typically 20 to 30% too narrow, by our tests."], "caution": "Some of these results are doubtful; see the notes after them.", "values": {"host_band_gap_eV": 5.34, "stable_charges": null, "transition_levels": [{"charges": "+3/+2", "above_valence_band_eV": null, "below_conduction_band_eV": null}, {"charges": "+2/+1", "above_valence_band_eV": null, "below_conduction_band_eV": null}, {"charges": "+1/0", "above_valence_band_eV": null, "below_conduction_band_eV": null}, {"charges": "0/-1", "above_valence_band_eV": 2.25, "below_conduction_band_eV": 3.09}], "formation_energy_with_fermi_level_at_valence_band_top_eV": {"+3": null, "+2": null, "+1": null, "0": 2.88, "-1": 5.12}, "formation_energy_with_fermi_level_in_mid_gap_eV": 2.45, "growth_for_these_energies": {"favours_the_defect": "most", "chemical_potentials_from_elements_at_0_K_eV": {"N": -1.03, "O": -3.46}, "in_equilibrium_with": ["the phases into which the crystal would decompose, in its place", "N₂ gas at 1000 K and 1 bar", "solid Y₂O₃ from the Materials Project", "solid Y₃Ga₅O₁₂ from the Materials Project", "solid GaN from the Materials Project"]}, "unpaired_electrons": {"+3": null, "+2": null, "+1": 0, "0": 1, "-1": 0}, "capture_of_a_carrier": {"charge_before": 0, "captures": "electron", "zero_phonon_line_eV": 3.09, "relaxation_energy_eV": 1.26, "mean_phonon_energy_meV": 55, "huang_rhys_factor": 22.7, "classical_barrier_to_nonradiative_capture_eV": 0.67, "emission_peak_if_radiative_eV": 1.83, "emission_width_at_300_K_eV": 0.7}}, "structure": {"cell": {"a": 7.359, "b": 10.535, "c": 11.307, "beta": 107.87}, "sites": [["Y", "4e", 0.0841, 0.115, 0.4095], ["Y", "4e", 0.236, 0.6183, 0.7201], ["Y", "4e", 0.2741, 0.1001, 0.7995], ["Y", "4e", 0.4079, 0.6309, 0.058], ["Ga", "4e", 0.0851, 0.6729, 0.3914], ["Ga", "4e", 0.4463, 0.1678, 0.1209], ["O", "4e", 0.0251, 0.5149, 0.3266], ["O", "4e", 0.0351, 0.2345, 0.7478], ["O", "4e", 0.1179, 0.7393, 0.5455], ["O", "4e", 0.1882, 0.0058, 0.6052], ["O", "4e", 0.3136, 0.2356, 0.9719], ["O", "4e", 0.3213, 0.7315, 0.387], ["O", "4e", 0.3342, 0.0009, 0.3915], ["O", "4e", 0.4333, -0.0018, 0.141], ["O", "4e", 0.4783, 0.2467, 0.7688]], "relaxed_in": "r²SCAN", "starting_structure": "a calculated one from the Materials Project"}, "ground_state": {"method": "r²SCAN", "program": "our DFT code", "energy_above_hull_meV_per_atom": 29, "magnetic_order": "none"}, "notes_on_the_results": {"notes": ["Charges from +3 to −1 were calculated, in a supercell of 120 atoms whose images lie 11.4 Å apart. There, at one mean-value k-point, away from Γ, VASP relaxed 19 defect structures with PBEsol, and then, with r²SCAN, the best at each charge that the defect held. A relaxation stops, often at its first step in the second functional, once it is predicted to gain under 4 meV more in the first or 8 meV in the second, and that gain is counted. One that runs out of steps may have up to 50 meV left. The size correction (after Kumagai and Oba) uses a static permittivity of 12.8 to 14.7 by axis. Of three sites it is on the one that is lowest at a charge of −1, by 0.01 and 0.45 eV in PBEsol. Its other charges were started only there, and on another site its levels may differ. Of the nine sites that O has, only three were calculated.", "Aligned by the mean electrostatic potential, HSE06's valence-band top lies 0.76 eV below r²SCAN's, and its conduction-band bottom 0.31 eV above r²SCAN's, whose gap is 4.26 eV with the supercell's settings. Unless it is said below, a deep level stays put while those edges move, so its depth changes by that edge's shift.", "The formation energies and levels are from single points in our DFT code with r²SCAN, at the same k-point, on the structures that VASP relaxed: the perfect cell's and the defect's at charges of +3, +2, +1, 0 and −1. The elements' energies are our DFT code's too, as the chemical potentials are. The structures, the spins, the orbitals that decide which states count and the relaxation that follows a capture are VASP's. So are r²SCAN's own gap and band edges above, and the energy by which the perfect crystal traps a carrier, which therefore compares only roughly with the energies here.", "At a charge of −1, it has 2 Ga at 1.83 Å and 2 Y at 2.28 to 2.32 Å, where O had 2 Ga at 1.86 Å and 2 Y at 2.34 to 2.39 Å. At a charge of 0, with one unpaired electron and 67% of the atoms' spin on one N, it has 2 Ga at 1.87 Å and 2 Y at 2.42 to 2.53 Å, where O had 2 Ga at 1.86 Å and 2 Y at 2.34 to 2.39 Å. At a charge of +2, with one unpaired electron and 85% of the atoms' spin on one N and one O, it has 1 O at 1.35 Å and 2 Ga at 1.98 to 2.04 Å, where O had 2 Ga at 1.86 Å and 2 Y at 2.34 to 2.39 Å (of which 2 Y are now 3.05 Å away), and lies 0.8 Å off the site, and one Ga atom has moved 1.4 Å off its site. At a charge of +3, it has 1 O at 1.31 Å, where O had 2 Ga at 1.86 Å and 2 Y at 2.34 to 2.39 Å (of which 2 Y are now 2.62 to 2.89 Å away and 2 Ga are now 2.12 to 2.66 Å away), and lies 0.8 Å off the site, and one Ga atom has moved 1.5 Å off its site.", "At a charge of +1 it or the atoms near it can rearrange, but the best such structure that was found misses being stable by 0.33 eV where it comes nearest: it has 1 O at 1.51 Å, 2 Ga at 1.90 to 1.98 Å and 1 Y at 2.47 Å, where O had 2 Ga at 1.86 Å and 2 Y at 2.34 to 2.39 Å (of which 1 Y is now 2.58 Å away), and lies 0.4 Å off the site, and one Ga atom has moved 1.1 Å off its site.", "These energies put the crystal 29 meV per atom above its competing phases of other formulas, which is within the functional's error, so it is taken as level with them, which narrows the chemical potentials' range or fixes them.", "At a charge of 0 the defect can capture an electron from the conduction-band bottom, which frees 3.09 eV. The atoms then move, by 2.5 amu^½ Å in mass-weighted distance, and give 1.26 eV to phonons, so the emission peaks at 1.83 eV. Of that relaxation, 0.34 eV is the correction for the cell's size, mostly for the ions' polarisation beyond it. The motion and its forces are only those within the cell. By the forces that set off that motion, the phonons' mean energy is 55 meV, and so the Huang–Rhys factor is 23. That makes the band 0.62 eV wide at half its height in the cold, and 0.70 eV at 300 K. The two states' parabolas cross 0.67 eV up, which is the classical barrier to capture without light. Any error in HSE06's gap passes into these energies. Stiff modes rule the phonons' mean energy, so the Huang–Rhys factor is a lower bound. The electron is taken from its band's edge, though by this method it first traps itself in this crystal, by 0.65 eV, which would lower the zero-phonon line by as much. In our tests in GaN, this method's emission peaks were 0.15 to 0.9 eV too low.", "The closed shell at a charge of +1 came out unstable beside a stable open one, from whose structure it wasn't started. So a lower form or spin of it may have been missed, and its energy and levels aren't settled.", "These numbers aren't settled, and are only for information. With the Fermi level at the valence-band top, the formation energy came out at 1.51 eV at a charge of +1.", "N₂ and O₂ are taken as no richer than at 1000 K and 1 bar, and all else is at 0 K. With the Fermi level near enough to the valence-band top, or less than 0.21 eV below the conduction-band bottom, its energy is below zero, so it would form until it had pushed the Fermi level back.", "With two or more holes, this defect may have a lower structure than the search found, since the atoms around it can then bond or move in more ways than were tried. So the values that this is likeliest to change aren't given, and the others are for the structures that were found."]}, "run_times": {"this_property": ["Our DFT code, r²SCAN single point (60 atoms, 12 k-points): 13 s on 16 vCPUs (Intel Xeon).", "Our DFT code, HSE06 single point with band energies (60 atoms, 6 k-points, bands at 1 k-point): 2.7 min on 32 vCPUs (Intel Xeon).", "Our DFT code, r²SCAN single point with band energies (60 atoms, 24 k-points, bands at 4 k-points): 22 s on 16 vCPUs (Intel Xeon).", "Our DFT code, r²SCAN DFPT Γ-point phonons, permittivity and Born charges with their ground state (60 atoms, 12 k-points, further k-points of its own for the field's response): 8.4 min on 16 vCPUs (Intel Xeon).", "pydefect, finite-size charge corrections, 22 runs: 2 to 4 s each on 4 vCPUs, summing to 57 s.", "Our DFT code, r²SCAN single point, 6 runs (120 atoms, 1 k-point): from 65 s to 4.4 min (spin-polarised) on 4 vCPUs (Intel Xeon), summing to 16 min.", "Its runs, timed or not, include those on the perfect crystal, and any on an element, but not those behind its hull of competing phases."]}}